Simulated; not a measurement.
{"formula": "BaTiO3", "space_group": "R3m", "property": "a dopant's or impurity's charge states, levels and formation energy", "of": {"defect": "interstitial Zn"}, "series": ["Guests between the atoms in BaTiO3 (R3m)", "Zn between the atoms in different crystals"], "results": {"r²SCAN": {"method": {"name": "r²SCAN supercell at one k-point, searched from several starting structures in PBEsol, corrected for its size, and set against HSE06's band edges, with the energies of the states that are stable or nearly so from a larger supercell of 130 atoms", "program": "VASP 6.6.1 for the supercells and the alignment of the band edges, and our DFT code for the host's permittivities, gap in HSE06 and competing phases, with our own scripts for the search, the relaxations and the size correction", "known_error": "As it's run here, against 10 measured levels of interstitials (all in Si or Ge), this method was 0.08 eV off on average, or 7% of the gap (18% at worst), where guessing mid-gap is 27% off. Any that it didn't find in the gap (2) count as at its edge. That passed our mark. The tests of the method as it's run here weren't blind: the calculation, and our rules for which values count, were refined after results on those cases had been seen, though nothing was fitted to them. Formation energies were checked only for 8 interstitial 3d metals in Si, and were 0.43 eV (16%) from measured ones on average, and mostly too low.", "formation_energies": "They are VASP's, all lowered by 0.39 eV, which is our DFT code's difference from it on single points at a charge of +2, each with its own elements. That is because VASP's PAW files here are lighter. The codes' difference can change with the guest's valence and bonds, so at another charge most of that shift may not apply."}, "values": {"host_band_gap_in_HSE06_eV": 3.96, "stable_charges": [2, 1, 0], "further_charges_may_be_stable": true, "transition_levels": [{"charges": "+2/+1", "rests_on": "the carrier's orbital in the distorted cell without it, which avoids self-interaction", "above_valence_band_eV": 3.54, "below_conduction_band_eV": 0.42}, {"charges": "+1/0", "above_valence_band_eV": null, "below_conduction_band_eV": null}], "formation_energy_with_fermi_level_at_valence_band_top_eV": {"+2": -1.76, "+1": 1.78, "0": null}, "formation_energy_with_fermi_level_in_mid_gap_eV": 2.2, "growth_for_these_energies": {"favours_the_defect": "most", "chemical_potentials_from_elements_at_0_K_eV": {"Zn": 0.0}, "in_equilibrium_with": ["elemental Zn"]}, "unpaired_electrons": {"+2": 0, "+1": 1}}, "bader_charges": {"method": "Bader's partition of r²SCAN's density in our DFT code, on VASP's structures and spins, in units of e. They are usually much smaller than formal charges.", "by_the_cell's_charge": {"+2": {"guest": 1.23, "nearest_neighbours": [{"element": "O", "count": 4, "mean_charge": -1.31, "in_the_perfect_crystal": -1.29}]}}}, "second_code": {"method": "Our DFT code repeated the stable states in r²SCAN as single points on VASP's structures and spins, with its own PAW files and its own energies of the elements. It then searched each for a lower electronic state, with the spin free and the atoms held. The structures, the band edges, any change in a larger supercell and any hydrogen-like estimate are taken from the first calculation, so those aren't checked. For a localised carrier only the closed shell at its structure was repeated, since its energy is taken from that.", "levels_above_valence_band": {"(+2/+1)": {"VASP_eV": 3.54, "dft_eV": 3.57, "difference_as_percent_of_the_gap": 0.7}}, "formation_energy_from_the_elements_in_mid_gap": {"dft_eV": 2.2, "difference_as_percent": -15.1}, "search_by_charge": {"+2": "It found no state more than 0.05 eV lower."}}}, "HSE06": {"method": {"name": "HSE06 supercell at one k-point, with the atoms relaxed from where r²SCAN left them after a search in PBEsol, and corrected for its size, with r²SCAN's changes of energy in a larger supercell of 130 atoms", "program": "Our DFT code, after the semilocal runs in VASP 6.6.1, with our own scripts for the search, the relaxations and the size correction", "known_error": "As it's run here, against 9 measured levels of interstitials (all in Si or Ge), this method was 0.13 eV off on average, or 12% of the gap (28% at worst), where guessing mid-gap is 26% off. Any that it didn't find in the gap (2) count as at its edge. That missed our pass mark, since it lacked over a fifth of the levels. It gave no value for 1 more. The tests of the method as it's run here weren't blind: the calculation, and our rules for which values count, were refined after results on those cases had been seen, though nothing was fitted to them."}, "values": {"host_band_gap_eV": 4.16, "stable_charges": [2, 1, 0], "further_charges_may_be_stable": true, "transition_levels": [{"charges": "+2/+1", "above_valence_band_eV": 3.44, "below_conduction_band_eV": 0.72}, {"charges": "+1/0", "above_valence_band_eV": null, "below_conduction_band_eV": null}], "capture_of_a_carrier": {"charge_before": 1, "captures": "hole", "zero_phonon_line_eV": 3.44, "relaxation_energy_eV": 1.08, "mean_phonon_energy_meV": 78, "huang_rhys_factor": 13.7, "classical_barrier_to_nonradiative_capture_eV": 1.3, "emission_peak_if_radiative_eV": 2.36, "emission_width_at_300_K_eV": 0.72}}}, "DD-RSH-CAM": {"method": {"name": "DD-RSH-CAM supercell at one k-point, with the atoms relaxed from where r²SCAN left them after a search in PBEsol, and corrected for its size, with r²SCAN's changes of energy in a larger supercell of 130 atoms", "program": "Our DFT code, after the semilocal runs in VASP 6.6.1, with our own scripts for the search, the relaxations and the size correction", "known_error": "As it's run here, against 9 measured levels of interstitials (all in Si or Ge), this method was 0.23 eV off on average, or 20% of the gap (54% at worst), and mostly too high, where guessing mid-gap is 26% off. Any that it didn't find in the gap (2) count as at its edge. That missed our pass mark, since it lacked over a fifth of the levels. It gave no value for 1 more. The tests of the method as it's run here weren't blind: the calculation, and our rules for which values count, were refined after results on those cases had been seen, though nothing was fitted to them."}, "values": {"host_band_gap_eV": 5.19, "stable_charges": [2, 1, 0], "further_charges_may_be_stable": true, "transition_levels": [{"charges": "+2/+1", "above_valence_band_eV": 3.71, "below_conduction_band_eV": 1.48}, {"charges": "+1/0", "above_valence_band_eV": null, "below_conduction_band_eV": null}], "capture_of_a_carrier": {"charge_before": 1, "captures": "hole", "zero_phonon_line_eV": 3.71, "relaxation_energy_eV": 1.2, "mean_phonon_energy_meV": 79, "huang_rhys_factor": 15.3, "classical_barrier_to_nonradiative_capture_eV": 1.31, "emission_peak_if_radiative_eV": 2.51, "emission_width_at_300_K_eV": 0.76}}}}, "formation_energy_from_the_elements_in_mid_gap": {"about": "The guest comes from its element at 0 K, and any atom that it replaces returns to its own, so no compound limits their chemical potentials. The Fermi level is in the middle of HSE06's gap, and each method has its own lowest charge there. The elements have r²SCAN's structures and magnetic orders in each method, but for weak moments and moves worth under 0.05 eV, and any change that r²SCAN found in a larger supercell is added in each. Unless it's noted otherwise, the r²SCAN and rev-vdW-DF2 values are VASP's, shifted by our DFT code's difference from it on single points in r²SCAN. The HSE06 value comes from the same code and supercells as its levels, with no dispersion forces. The rev-vdW-DF2 value comes from single points in VASP on r²SCAN's structures and spins, at each charge within 0.5 eV of the lowest in r²SCAN. HSE06's and rev-vdW-DF2's formation energies haven't been checked against measurements. The shift of VASP's values is 0.39 eV downwards.", "r²SCAN": {"program": "VASP, shifted towards our DFT code", "charge": 2, "energy_eV": 2.2}, "HSE06": {"program": "our DFT code", "charge": 2, "energy_eV": 2.3, "by_charge_with_fermi_level_at_valence_band_top_eV": {"+2": -1.86, "+1": 1.58}}, "rev-vdW-DF2": {"program": "VASP, shifted towards our DFT code", "charge": 2, "energy_eV": 2.49}, "agreement": {"on_the_sign": "they agree", "spread_eV": 0.29, "spread_as_percent_of_the_mean_size": 12}}, "explaining_quantities": {"about": "These are for the first supercell, and the charges that came out stable, except those whose energy is only an estimate. Each functional relaxes from the last one's structure, and stops once it's predicted to gain under 8 meV more (16 in r²SCAN, after its first step), so distances may be a few hundredths of an Å off its own minimum, or still the last one's. One k-point can split bonds that should be equal, by as much as 6% for a soft centre in a narrow gap, and so a splitting of that size doesn't show a real distortion. A guest's move off its site may be false too. Orbitals are Kohn–Sham ones at the supercell's one k-point, which misses the band edges, and count from that functional's own valence-band top with no correction for the cell's charge, so they aren't transition levels. The nearest atoms needn't all be bonded.", "host_band_edges_on_r²SCAN's_structure_with_the_mean_potentials_aligned": {"r²SCAN": {"valence_band_top_eV": 0.0, "conduction_band_bottom_eV": 2.83}, "HSE06": {"valence_band_top_eV": -0.73, "conduction_band_bottom_eV": 3.23}}, "host_static_permittivity_in_r²SCAN_principal_values": [23.8, 46.5, 46.5], "r²SCAN": {"moments_and_shares": "within VASP's atomic spheres", "by_charge": {"+2": {"nearest_atoms_Å": {"O": [1.96, 1.96, 1.96, 1.97]}, "largest_move_of_a_host_atom_Å": 0.54, "the_cell's_moment_μB": 0, "highest_filled_orbital": {"eV": 0.27, "percent_on_the_guest": 22}, "lowest_empty_orbital": {"eV": 2.74, "percent_on_the_guest": 0}}, "+1": {"nearest_atoms_Å": {"O": [1.96, 1.96, 1.96, 1.97]}, "largest_move_of_a_host_atom_Å": 0.56, "percent_of_the_trapped_carrier_on_the_guest": 0}}}, "HSE06": {"moments_and_shares": "Hirshfeld's and Voronoi's, in our DFT code", "by_charge": {"+2": {"nearest_atoms_Å": {"O": [1.96, 1.97, 1.97, 1.97]}, "largest_move_of_a_host_atom_Å": 0.57, "the_cell's_moment_μB": 0, "highest_filled_orbital": {"eV": 0.2, "percent_on_the_guest": 12}, "lowest_empty_orbital": {"eV": 4.18, "percent_on_the_guest": 0}}, "+1": {"nearest_atoms_Å": {"O": [1.95, 1.96, 1.97, 1.98]}, "largest_move_of_a_host_atom_Å": 0.59, "the_cell's_moment_μB": 1, "moment_on_the_guest_μB": 0.01, "highest_filled_orbital": {"eV": 2.65, "percent_on_the_guest": 1}, "lowest_empty_orbital": {"eV": 4.23, "percent_on_the_guest": 0}}}}, "DD-RSH-CAM": {"moments_and_shares": "Hirshfeld's and Voronoi's, in our DFT code", "by_charge": {"+2": {"nearest_atoms_Å": {"O": [1.95, 1.96, 1.96, 1.96]}, "largest_move_of_a_host_atom_Å": 0.58, "the_cell's_moment_μB": 0, "highest_filled_orbital": {"eV": 0.03, "percent_on_the_guest": 7}, "lowest_empty_orbital": {"eV": 5.23, "percent_on_the_guest": 0}}, "+1": {"nearest_atoms_Å": {"O": [1.95, 1.95, 1.97, 1.97]}, "largest_move_of_a_host_atom_Å": 0.6, "the_cell's_moment_μB": 1, "moment_on_the_guest_μB": 0.01, "highest_filled_orbital": {"eV": 2.08, "percent_on_the_guest": 1}, "lowest_empty_orbital": {"eV": 5.29, "percent_on_the_guest": 0}}}}}, "structure": {"host": {"relaxed_in": "r²SCAN", "relaxed_by": "our DFT code", "cell": {"a": 5.68, "c": 6.994}, "sites": [["Ba", "3a", 0, 0, 0], ["Ti", "3a", 0, 0, 0.4865], ["O", "9b", 0.1634, 0.8366, 0.3496]], "starting_structure": "a measured one from the Crystallography Open Database"}, "defect_in_r²SCAN": {"supercell_vectors_Å": [[-5.68, 6.558, -4.663], [2.84, 8.198, 4.663], [5.68, 6.558, -4.663]], "the_16_nearest_atoms_from_the_guest_by_charge_Å": {"+2": [["O", -1.36, 0.81, 1.15], ["O", 0.05, -1.58, 1.16], ["O", 0.02, 1.6, -1.13], ["O", 1.43, -0.79, -1.11], ["Ba", 1.85, 0.98, 1.42], ["Ba", -1.76, -1.02, -1.51], ["Ti", -1.49, 2.47, -0.1], ["Ti", -1.5, -0.9, 2.31], ["Ti", 1.42, -2.56, -0.1], ["Ti", 1.42, 0.78, -2.5], ["O", -2.77, -1.63, 1.18], ["O", 0.04, -3.23, -1.14], ["O", -2.78, 1.65, -1.16], ["O", 0.1, 3.25, 1.19], ["O", 0.04, -0.01, -3.48], ["O", 0.09, 0.04, 3.55]], "+1": [["O", -1.4, 0.76, 1.14], ["O", 0.05, 1.56, -1.19], ["O", 0.02, -1.59, 1.15], ["O", 1.4, -0.8, -1.14], ["Ba", 1.84, 1.0, 1.41], ["Ba", -1.79, -0.99, -1.52], ["Ti", -1.53, -0.88, 2.28], ["Ti", -1.51, 2.46, -0.09], ["Ti", 1.4, -2.54, -0.12], ["Ti", 1.37, 0.81, -2.51], ["O", 0.01, -3.23, -1.15], ["O", -2.81, -1.63, 1.17], ["O", 0.04, 3.26, 1.17], ["O", -2.82, 1.66, -1.19], ["O", 2.9, -1.58, 1.19], ["O", 0.01, -0.01, -3.52]]}}}, "notes": {"on all the methods": ["Charges from +2 to 0 were calculated, in a supercell of 60 atoms whose images lie 9.8 Å apart. There, at one mean-value k-point, away from Γ, VASP relaxed 30 defect structures with PBEsol, and then, with r²SCAN, the best at each charge that the defect held. A relaxation stops, often at its first step in the second functional, once it is predicted to gain under 4 meV more in the first or 8 meV in the second (16 after its first step), and that gain is counted. One that runs out of steps may have up to 50 meV left. The size correction (after Kumagai and Oba) uses a static permittivity of 24 to 47 by axis. Of the structures in PBEsol, 16 began from random places, at a charge of +2. An earlier best structure at each such charge was also relaxed further in PBEsol, towards a tolerance of 0.2 meV. Where PBEsol left other forms near the best there, the lowest few were relaxed in r²SCAN too. That stage found no clearly lower state that is counted. Since the first supercell's size can decide between close structures, one more of them, at a charge of +2, was relaxed in r²SCAN in a larger one too. For the charge +2 such a structure lies 0.18 eV (4% of HSE06's gap) below the earlier choice there, and 0.03 eV below it in the first supercell. It takes that one's place in both cells. A structure that was replaced didn't go on to the hybrids, in which it could be the lower.", "Only its likeliest places and some random ones were calculated, so a lower one may have been missed.", "A guest that takes a host atom's site, and leaves that atom between the others, can count as this defect too, but the search often misses such forms. The values aren't compared with those of the two as separate defects, which may cost less.", "Only the nearest neighbours are listed, so longer bonds may be left out.", "Every value leaves out spin–orbit coupling, which in r²SCAN hardly changes the host's gap.", "The host was relaxed with its symmetry kept. On a coarser k-mesh that both codes took, VASP's gap with the supercell's PAW files differs from our DFT code's in HSE06 by −0.079 eV (−2.0%), and in DD-RSH-CAM by −0.089 eV (−1.8%). The conduction-band bottom is set by our DFT code's gap, so depths below it from VASP's cells would change by as much against VASP's own.", "DD-RSH-CAM's share of exact exchange comes from the electronic permittivity in r²SCAN, and wasn't made self-consistent. Fitted to the screening in the random-phase approximation on r²SCAN's bands, its inverse range is 1.46 Å⁻¹.", "The search can still miss a lower structure. In 91 settled defects of a random sample, twelve further random starting structures at each charge that they held lowered the least energy at some Fermi level by over 0.1 eV in 11, in r²SCAN's first supercell. The median of those falls was 0.4 eV (17% of the gap), and the largest 1.9 eV. Counting unstable charges too, 27 of 424 states fell by over 0.1 eV. This record's search had one more round than was tested there, and how often that still misses a structure wasn't measured.", "To scale any error here, 0.1 eV is 2.5% of this crystal's gap in HSE06. The tests and other runs of ours that the methods' notes cite mostly used earlier builds of the programs."], "on r²SCAN": ["Aligned by the mean electrostatic potential, HSE06's valence-band top lies 0.73 eV below r²SCAN's, and its conduction-band bottom 0.41 eV above r²SCAN's, whose gap is 2.83 eV with the supercell's settings. Unless it is said below, a deep level stays put while those edges move, so its depth changes by that edge's shift.", "With r²SCAN, VASP also relaxed the states that are stable or nearly so in a larger supercell, of 130 atoms whose images lie 12.7 Å apart, and corrected them likewise. That changed their energies by +0.16 eV at +2 and −0.03 eV at +1 with the electron trapped. The results include those changes, while the structures are the first cell's. Any other charge takes the change of the nearest one that was repeated without a trapped carrier, or of that one's earlier structure where the larger cell chose another. Counting from the valence-band top, and with the structures that the larger cell chose, the first cell alone gave (+2/+1) at 3.72 eV; (+1/0) not settled. A still larger cell might move (+2/+1) and the formation energy by up to as much again, either way.", "At the level (+2/+1) the electron is localised on a single Ti (one with 6 O neighbours), though it is at the point of spreading. Its energy is taken from the orbital that it fills, in the distorted cell with that orbital empty, since r²SCAN would spread it out, and moves with the conduction-band bottom from r²SCAN to HSE06. The level (+1/0) isn't given: a further electron may well be held like the one before it, but this method can't show how deeply. It isn't known whether the defect can turn negative.", "At a charge of +2, it has 4 O at 1.96 Å. At a charge of +1 the defect has the localised electron. 59% of its orbital is on one Ti, with 19% in all on two more Ti nearby. The first Ti's 6 bonds to O, of 1.86 to 2.19 Å, change by between −0.04 and +0.11 Å.", "That relaxation includes its change of −0.15 eV from the first supercell to the larger one in r²SCAN. Of the first supercell's 0.65 eV, 0.32 eV is the correction for the cell's size, mostly for the ions' polarisation beyond it. The motion and its forces are only those within the cell. By the forces that set off that motion, the phonons' mean energy is 76 meV, and so the Huang–Rhys factor is 6.7. That makes the band 0.46 eV wide at half its height in the cold, and 0.49 eV at 300 K. The two states' parabolas cross 4.6 eV up, which is the classical barrier to capture without light. Any error in HSE06's gap passes into these energies. Stiff modes rule the phonons' mean energy, so the Huang–Rhys factor is a lower bound. The hole is taken from its band's edge, though by this method it first traps itself in this crystal, by 0.28 eV, which would lower the zero-phonon line by as much. In our tests of an earlier version of this method in GaN, emission peaks were 0.15 to 0.9 eV too low, or 4 to 26% of its gap.", "By this method an electron also traps itself in the perfect crystal, by 0.26 eV, so no more than the rest of its depth binds it to the defect.", "These numbers aren't settled, and are only for information. With the Fermi level at the valence-band top, the formation energy came out at 5.73 eV or less at a charge of 0. A bound isn't a run's energy, but that of the next charge with a weakly bound carrier added.", "With the Fermi level less than 0.88 eV above the valence-band top its energy is below zero, so it would form until it had pushed the Fermi level back.", "In such a compound of Ti, HSE06's gap may be too wide as well as too narrow, and the levels' depths err with it. The edges' error also passes into the formation energies of charged states, and of those with a shallow or localised carrier.", "The chemical potentials rest on energies at 0 K in r²SCAN, by our DFT code, of the elements, the host and any competing phases, each relaxed within its symmetry and searched for lower magnetic states in small cells. Those phases were picked from lists of known and predicted crystals by earlier calculations and learned potentials' estimates, so one may have been missed. Unmeasured cells that seem to be only the host with a little of the guest weren't counted."], "on HSE06": ["Our DFT code then relaxed the perfect cell and two of the defect's structures in HSE06, on the same lattice. The perfect cell's atoms moved by up to 0.04 Å, which gained 0.24 eV, and the defect's structures were given the same moves beforehand. The valence-band top and the gap of 4.16 eV are HSE06's by our DFT code for the crystal's own cell, whose atoms were relaxed likewise, but on a k-mesh and with its symmetry kept. That widened the gap by 0.20 eV.", "At each structure's end our DFT code searched for a lower electronic state, with the net spin free. The atoms were held in that search, so it can miss a state that is lower only once they have moved. For the states that count it found none more than 0.03 eV lower.", "With r²SCAN, VASP also relaxed the states that are stable or nearly so in a larger supercell, of 130 atoms whose images lie 12.7 Å apart, and corrected them likewise. That changed their energies by +0.16 eV at +2 and −0.03 eV at +1. HSE06 wasn't run in that cell, and its energies at those charges are given the same changes. A still larger cell might move a level by up to as much again, either way. Any other charge takes the change of the nearest one that was repeated without a trapped carrier, or of that one's earlier structure where the larger cell chose another. Where its own electron is spread and not trapped, that state takes the change of the one without it.", "As the Fermi level rises through the gap, the defect's charge goes from +2 to +1, then 0. (+2/+1) lies 3.44 eV above the valence-band top and 0.72 eV below the conduction-band bottom. (+1/0) isn't settled: at a charge of 0, a further electron may well be held like the one before it, but this method can't show by how much. It isn't known whether the defect can turn negative.", "That study's energy at a charge of +1 isn't plain r²SCAN's, whose self-interaction tends to spread a carrier. The trapped electron's energy is taken from its orbital, as calculated in the same structure without that carrier.", "At a charge of +2, it has 4 O at 1.96 Å. At a charge of +1, with one unpaired electron and 77% of the atoms' spin on one Ti, it has 4 O at 1.97 Å.", "The defect's own relaxation in HSE06 gained 0.06 eV at +2 and 0.16 eV at +1. With self-interaction taken out, the study in r²SCAN traps an electron 0.42 eV from the conduction-band bottom, at a charge of +1. Methods can differ by half an eV or more on such a carrier, even on one structure.", "At a charge of +1 the defect can capture a hole from the valence-band top, which frees 3.44 eV. The atoms then move, by 1.6 amu^½ Å in mass-weighted distance, and give 1.08 eV to phonons, so the emission peaks at 2.36 eV. Of that relaxation, 0.38 eV is the correction for the cell's size, mostly for the ions' polarisation beyond it. The motion and its forces are only those within the cell. By the forces that set off that motion, the phonons' mean energy is 78 meV, and so the Huang–Rhys factor is 14. That makes the band 0.68 eV wide at half its height in the cold, and 0.72 eV at 300 K. The two states' parabolas cross 1.3 eV up, which is the classical barrier to capture without light. Any error in HSE06's gap passes into these energies. Stiff modes rule the phonons' mean energy, so the Huang–Rhys factor is a lower bound. This hybrid's light, as it's calculated here, wasn't checked against measurement.", "In such a compound of Ti, HSE06's gap may be too wide as well as too narrow, and the levels' depths err with it."], "on DD-RSH-CAM": ["Our DFT code then relaxed the perfect cell and two of the defect's structures in DD-RSH-CAM, on the same lattice. The perfect cell's atoms moved by up to 0.04 Å, which gained 0.33 eV, and the defect's structures were given the same moves beforehand. The valence-band top and the gap of 5.19 eV are DD-RSH-CAM's by our DFT code for the crystal's own cell, whose atoms were relaxed likewise, but on a k-mesh and with its symmetry kept. That widened the gap by 0.26 eV. DD-RSH-CAM's share of exact exchange falls from 100% at short range to 19% at long range, which is the inverse of the crystal's electronic permittivity, and is half way between at 0.3 Å. Where a band edge is made of d levels whose shell isn't full, DD-RSH-CAM's gap can be far too wide: by 1 to 3 eV in the monoxides from MnO to NiO (Liu et al., 2020, J. Phys.: Condens. Matter 32, 015502). In our tests it is 0.7 eV too wide in TiO₂, whose shell is empty, and in LiCoO₂, whose cobalt has no moment, it is 6.5 eV where HSE06 gives 4.2.", "At each structure's end our DFT code searched for a lower electronic state, with the net spin free. The atoms were held in that search, so it can miss a state that is lower only once they have moved. For the states that count it found none more than 0.03 eV lower.", "With r²SCAN, VASP also relaxed the states that are stable or nearly so in a larger supercell, of 130 atoms whose images lie 12.7 Å apart, and corrected them likewise. That changed their energies by +0.16 eV at +2 and −0.03 eV at +1. DD-RSH-CAM wasn't run in that cell, and its energies at those charges are given the same changes. A still larger cell might move a level by up to as much again, either way. Any other charge takes the change of the nearest one that was repeated without a trapped carrier, or of that one's earlier structure where the larger cell chose another. Where its own electron is spread and not trapped, that state takes the change of the one without it.", "As the Fermi level rises through the gap, the defect's charge goes from +2 to +1, then 0. (+2/+1) lies 3.71 eV above the valence-band top and 1.48 eV below the conduction-band bottom. (+1/0) isn't settled: at a charge of 0, a further electron may well be held like the one before it, but this method can't show by how much. It isn't known whether the defect can turn negative.", "That puts (+2/+1) 0.42 eV below HSE06's conduction-band bottom. That study's energy at a charge of +1 isn't plain r²SCAN's, whose self-interaction tends to spread a carrier. The trapped electron's energy is taken from its orbital, as calculated in the same structure without that carrier.", "At a charge of +2, it has 4 O at 1.96 Å. At a charge of +1, with one unpaired electron and 83% of the atoms' spin on one Ti, it has 4 O at 1.96 Å.", "The defect's own relaxation in DD-RSH-CAM gained 0.11 eV at +2 and 0.30 eV at +1. With self-interaction taken out, the study in r²SCAN traps an electron 0.42 eV from the conduction-band bottom, at a charge of +1. Methods can differ by half an eV or more on such a carrier, even on one structure.", "At a charge of +1 the defect can capture a hole from the valence-band top, which frees 3.71 eV. The atoms then move, by 2.0 amu^½ Å in mass-weighted distance, and give 1.20 eV to phonons, so the emission peaks at 2.51 eV. Of that relaxation, 0.35 eV is the correction for the cell's size, mostly for the ions' polarisation beyond it. The motion and its forces are only those within the cell. By the forces that set off that motion, the phonons' mean energy is 79 meV, and so the Huang–Rhys factor is 15. That makes the band 0.72 eV wide at half its height in the cold, and 0.76 eV at 300 K. The two states' parabolas cross 1.3 eV up, which is the classical barrier to capture without light. Any error in DD-RSH-CAM's gap passes into these energies. Stiff modes rule the phonons' mean energy, so the Huang–Rhys factor is a lower bound. This hybrid's light, as it's calculated here, wasn't checked against measurement."]}, "run_times": ["HSE06 single point, with a search for lower states, in our DFT code, 2 runs (60 to 61 atoms): 201 to 482 s each on 8 vCPUs (Intel Xeon).", "HSE06 relaxation, with a search for lower states, in our DFT code, 3 runs (60 to 61 atoms): 404 to 2,046 s each on 8 vCPUs (AMD EPYC, Intel Xeon).", "HSE06 band edges of the host in our DFT code (5 atoms): 7 s on 16 vCPUs (AMD EPYC).", "HSE06 relaxation of the host's own cell in our DFT code (5 atoms): 13 s on 8 vCPUs (AMD EPYC).", "HSE06 band edges of the host in our DFT code (5 atoms): 16 s on 8 vCPUs (Intel Xeon).", "DD-RSH-CAM single point, with a search for lower states, in our DFT code, 2 runs (60 to 61 atoms): 274 to 670 s each on 8 vCPUs (Intel Xeon).", "DD-RSH-CAM relaxation, with a search for lower states, in our DFT code, 3 runs (60 to 61 atoms): 395 to 3,955 s each on 8 vCPUs (AMD EPYC, Intel Xeon).", "DD-RSH-CAM band edges of the host in our DFT code (5 atoms): 13 s on 16 vCPUs (AMD EPYC).", "DD-RSH-CAM relaxation of the host's own cell in our DFT code (5 atoms): 23 s on 8 vCPUs (AMD EPYC).", "DD-RSH-CAM band edges of the host in our DFT code (5 atoms): 83 s on 8 vCPUs (Intel Xeon).", "HSE06 single point of a reference in our DFT code (2 atoms): 28 s on 8 vCPUs (AMD EPYC).", "r²SCAN single point, with a search for lower states, in our DFT code, 3 runs (60 to 61 atoms): 39 to 57 s each on 8 vCPUs (AMD EPYC, Intel Xeon).", "r²SCAN single point of a reference in our DFT code (2 atoms): 6 s on 8 vCPUs (AMD EPYC)."]}